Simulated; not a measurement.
{"formula": "ZrSe2", "space_group": "P-3m1", "property": "relaxed structure and ground state", "method": {"name": "r²SCAN", "program": "ABINIT 10.8.3", "in_general": "The crystal is relaxed with density functional theory in ABINIT, a plane-wave PAW code, using r²SCAN, a meta-GGA functional, with spin. DFT starts from a learned potential's guess (PET-MAD or PET-OMat) where that lies near the starting structure, and from the starting structure too where the guess goes far. A few collinear magnetic orders are tried wherever a moment survives, and the relaxation keeps the starting symmetry unless such an order lowers it. All this is at 0 K, for perfectly ordered crystals, without zero-point energy, spin–orbit coupling, a Hubbard U or long-range dispersion forces. ABINIT's PAW files are the JTH set, which was made with PBE."}, "structure": {"cell": {"a": 3.805, "c": 6.42}, "sites": [["Zr", "1a", 0, 0, 0], ["Se", "2d", "1/3", "2/3", 0.2434]], "relaxed_in": "r²SCAN", "starting_structure": "a calculated one from the Materials Project", "before_relaxation": {"space_group": "P-3m1", "cell": {"a": 3.811, "c": 6.4}, "sites": [["Zr", "1a", 0, 0, 0], ["Se", "2d", "1/3", "2/3", 0.2441]]}}, "values": {"volume_Å3_per_atom": 26.83, "density_g_per_cm3": 5.14, "formation_energy_eV_per_atom": -1.585, "band_gap_eV": 0.75, "least_direct_gap_eV": 1.44, "magnetic_order": "none"}, "notes_on_the_results": {"notes": ["Relaxed ZrSe₂: space group P-3m1, 3 atoms in the primitive cell, 26.83 Å³ per atom, 5.14 g/cm³", "Neighbours: Zr has 6 Se at 2.70 Å [ZrSe₆ octahedron]. Se has 3 Zr at 2.70 Å. The shortest Zr–Zr distance is 3.81 Å.", "The strongest bonds, judged by their lengths, form layers, and the shortest contact between those is Se–Se at 3.96 Å.", "Formation energy: −1.585 eV per atom, from ω-Zr (space group P6/mmm, lower in r²SCAN than its usual form) and trigonal Se (space group P3_121).", "Magnetism: no moments survive from a start with parallel spins.", "Band gap (r²SCAN): 0.75 eV, indirect, from Γ to L. The least direct gap is 1.44 eV, at Γ."]}, "run_times": {"this_calculation": ["ABINIT, r²SCAN single point, 2 runs (3 atoms): 43 s (75 k-points, spin-polarised, light settings) and 43 s (288 k-points) on 16 vCPUs (Intel Xeon).", "The learned potential PET-OMat, finite-difference Hessian to precondition DFT's relaxation, 2 runs (3 atoms): 7 to 11 s each on 4 vCPUs (AMD EPYC).", "ABINIT, r²SCAN relaxation, 2 runs (3 atoms, 3 steps): 2.0 min (144 k-points) and 2.5 min (288 k-points) on 16 vCPUs (Intel Xeon).", "ABINIT, r²SCAN single point with band energies (3 atoms, 288 k-points, bands at 223 k-points): 94 s on 16 vCPUs (Intel Xeon).", "Together these used 2.0 vCPU-hours."]}}